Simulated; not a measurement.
{"formula": "GaBO3", "space_group": "R-3c", "property": "relaxed structure and ground state", "method": {"name": "r²SCAN", "program": "VASP 6.6.1", "in_general": "The crystal is relaxed with density functional theory in VASP, a plane-wave PAW code, using r²SCAN, a meta-GGA functional, with spin. DFT starts from a learned potential's guess (PET-MAD or PET-OMat) where that lies near the starting structure, and from the starting structure too where the guess goes far. A few collinear magnetic orders are tried wherever a moment survives, and the relaxation keeps the starting symmetry unless such an order lowers it. All this is at 0 K, for perfectly ordered crystals, without zero-point energy, spin–orbit coupling, a Hubbard U or long-range dispersion forces. VASP gives the energies, forces and stresses, and our own optimiser moves the atoms and the cell, with the stress corrected for the finite cutoff."}, "values": {"volume_Å3_per_atom": 8.6, "density_g_per_cm3": 4.96, "formation_energy_eV_per_atom": -2.332, "cohesive_energy_eV_per_atom": 5.82, "band_gap_eV": 4.95, "least_direct_gap_eV": 4.95, "magnetic_order": "none"}, "structure": {"cell": {"a": 4.577, "c": 14.221}, "sites": [["Ga", "6b", 0, 0, 0], ["B", "6a", 0, 0, 0.25], ["O", "18e", 0.3005, 0, 0.25]], "relaxed_in": "r²SCAN", "starting_structure": "a measured one from the Crystallography Open Database", "before_relaxation": {"space_group": "R-3c", "cell": {"a": 4.566, "c": 14.176}, "sites": [["Ga", "6b", 0, 0, 0], ["B", "6a", 0, 0, 0.25], ["O", "18e", 0.302, 0, 0.25]]}}, "measured": ["Measured at 100 K: a = 4.566 Å and c = 14.176 Å (Wang et al., Crystals, 2015; COD 1520321). The relaxed volume is 0.8% larger. In the measured cell, the relaxed fractional coordinates put every atom within 0.01 Å of its measured place."], "notes_on_the_results": {"notes": ["Relaxed GaBO₃: space group R-3c, 10 atoms in the primitive cell, 8.60 Å³ per atom, 4.96 g/cm³", "Neighbours: Ga has 6 O at 2.00 Å [GaO₆ octahedron]. B has 3 O at 1.38 Å. O has 1 B at 1.38 Å and 2 Ga at 2.00 Å. The shortest Ga–Ga distance is 3.55 Å.", "Formation energy: −2.332 eV per atom, from α-Ga (space group Cmce), α-rhombohedral B (space group R-3m) and O₂ molecules.", "Magnetism: no moments survive from a start with parallel spins.", "Band gap (r²SCAN): 4.95 eV, direct, at Γ. The valence bands are as high at a point near k = (0.28, 0.28, 0), to within 0.01 eV. Here k is in the reciprocal axes of the conventional cell."]}, "run_times": {"this_calculation": ["VASP, r²SCAN single point, 2 runs (10 atoms): 2.3 min (4×4×4 k-mesh, spin-polarised, light settings) and 2.8 min (245 k-points) on 4 vCPUs (AMD EPYC).", "The learned potential PET-OMat, finite-difference Hessian to precondition DFT's relaxation (10 atoms): 10 s on 4 vCPUs (AMD EPYC).", "VASP, r²SCAN relaxation (10 atoms, 4×4×4 k-mesh, 2 steps): 3.1 min on 4 vCPUs (AMD EPYC).", "VASP, r²SCAN single point with band energies (10 atoms, 100 k-points, bands at 105 k-points): 3.5 min on 4 vCPUs (AMD EPYC).", "Together these used 48 vCPU-minutes."]}}